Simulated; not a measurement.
{"formula": "CoFe3(PO4)4", "space_group": "Pm", "property": "effective masses", "method": {"name": "r²SCAN+U without spin–orbit coupling or phonons, as the bare bands' conductivity masses, averaged over each edge's carriers at 300 K", "program": "The DFT code and BoltzTraP2 26.3.1"}, "notes": ["A carrier's mass is the harmonic mean over directions.", "The distance to the next band is the least at one k-point, among the states within 0.1 eV of the edge.", "A density-of-states mass is that of one band with both spins which would hold as many carriers.", "The moments are held in their order, which a real crystal may have lost at 300 K. Another order, even of nearly the same energy, can halve or double a heavy mass.", "Values are capped at 50 mₑ. A heavier mass is only rough, and the interpolation's noise can make it far too light.", "These masses can depend strongly on the U, and with the same U two codes differed by a quarter in one of our tests. Real carriers in such a crystal may hop as small polarons, which are left out.", "Coordinates of k are in the reciprocal axes of the conventional cell.", "The remaining notes are on the crystal's structure and ground state.", "In our tests on oxides, the gap in r²SCAN with a U missed measured ones by 0.5 eV on average, and was about as often too wide as too narrow.", "r²SCAN+U can choose the wrong magnetic order, or give one to a crystal that really has none."], "caution": "Some of these results are doubtful; see the notes after them.", "structure": {"cell": {"a": 4.805, "b": 5.815, "c": 9.789, "beta": 90.51}, "sites": [["Co", "1a", -0.0262, 0, 0.0121], ["Fe", "1a", 0.3828, 0, 0.5113], ["Fe", "1b", 0.4803, 0.5, 0.0563], ["Fe", "1b", 0.8857, 0.5, 0.5593], ["P", "1a", 0.53, 0, 0.1884], ["P", "1a", 0.8349, 0, 0.6925], ["P", "1b", 0.0385, 0.5, 0.8785], ["P", "1b", 0.3293, 0.5, 0.3778], ["O", "1a", 0.1445, 0, 0.6678], ["O", "1a", 0.2159, 0, 0.1616], ["O", "1a", 0.5839, 0, 0.341], ["O", "1a", 0.7779, 0, 0.8458], ["O", "1b", 0.0958, 0.5, 0.7261], ["O", "1b", 0.268, 0.5, 0.2261], ["O", "1b", 0.64, 0.5, 0.4043], ["O", "1b", 0.7282, 0.5, 0.903], ["O", "2c", 0.1888, 0.2945, 0.9508], ["O", "2c", 0.1829, 0.2948, 0.4528], ["O", "2c", 0.6767, 0.2059, 0.1165], ["O", "2c", 0.6849, 0.2047, 0.6188]], "relaxed_in": "r²SCAN+U (U = 2.3 eV on Co and 2.5 eV on Fe)", "starting_structure": "a calculated one from the Materials Project"}, "values": {"electron_mass_mₑ": 17, "electron_masses_by_direction_mₑ": {"along a": 8.6, "along b": 20, "along c": "over 50"}, "electron_density_of_states_mass_mₑ": 7.3, "effective_density_of_conduction_states_at_300_K_per_cm3": 5e+20, "conduction_bottom_at": "zone-boundary point k = (0.5, 0.5, −0.5)", "distance_to_the_next_conduction_band_of_its_spin_eV": 0.11, "distance_to_the_conduction_bottom_of_the_other_spin_eV": 1.22, "hole_mass_mₑ": 6.6, "hole_masses_by_direction_mₑ": {"along c": 3.9, "along b": 5.3, "along a": "over 50"}, "hole_density_of_states_mass_mₑ": 5.6, "effective_density_of_valence_states_at_300_K_per_cm3": 3.3e+20, "valence_top_at": "zone-boundary point k = (0, 0.5, 0)", "distance_to_the_next_valence_band_of_its_spin_eV": 0.06, "distance_to_the_valence_top_of_the_other_spin_eV": 0.12}, "ground_state": {"method": "r²SCAN+U", "program": "dft", "energy_above_hull_meV_per_atom": 20, "magnetic_order": "ferrimagnetic", "kind_of_order_is_decided_in_this_method": false}, "notes_on_the_results": {"notes": ["Electrons, whose edge lies at the zone-boundary point k = (0.5, 0.5, −0.5): 8.59 mₑ along a, 20.5 along b and 160 along c, with a harmonic mean of 17.5. Their density-of-states mass, that of one band with both spins which would hold as many carriers as all their valleys do, is 7.34 mₑ. At the edge's own wavevector, the next band of its spin lies 0.34 eV higher. Among the states within 0.1 eV of the edge, that vertical distance falls to about 0.11 eV. The other spin's edge lies about 1.22 eV higher.", "Holes, whose edge lies at the zone-boundary point k = (0, 0.5, 0): 3.91 mₑ along c, 5.28 along b and 130 along a, with a harmonic mean of 6.62. Their density-of-states mass, that of one band with both spins which would hold as many carriers as all their valleys do, is 5.56 mₑ. At the edge's own wavevector, the next band of its spin lies 0.27 eV lower. Among the states within 0.1 eV of the edge, that vertical distance falls to about 0.06 eV. The other spin's edge lies about 0.12 eV lower.", "The gap of these bands, 1.49 eV, is well under HSE06's, 2.78, but HSE06 can overstate the gaps of such compounds, so either may be the nearer."], "on_the_method": {"known_error": "We have no test on magnets or on bands as narrow as its electrons' and holes', whose masses depend strongly on the functional and the U, and whose real carriers often hop as small polarons."}}, "run_times": {"this_property": ["r²SCAN+U single point with band energies, 6 runs (24 atoms, 168 k-points, spin-polarised): from 26 s (bands at 5 k-points) to 2.2 min (bands at 320 k-points) on 16 vCPUs (AMD EPYC), summing to 7.6 min.", "BoltzTraP2, band interpolation and Boltzmann transport (24 atoms, 11 bands, 401 irreducible k-points): 26 s on 4 vCPUs (AMD EPYC).", "Together these used 2.1 vCPU-hours."]}}